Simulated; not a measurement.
{"material": "amorphous TeO₂", "defect": "Al in place of Te", "method": "These results are calculated by density functional theory, in the hybrid HSE06 unless a key names another functional. The film is modelled by 6 periodic cells, with no surface, which were chosen from 8 for a low energy and a wide gap. First the learned potential PET-MAD-S 1.6 quenched them from the melt at about 50 K/ps, with springs to keep hot anions from pairing. r²SCAN then aged each by keeping whichever of over 100 local disturbances lowered it, and r²SCAN+rVV10 relaxed it to zero stress. Plain r²SCAN then relaxed its atoms once more. Each site is a random Te atom of a cell. The film only relaxes about the defect, and isn't melted or annealed with it, so an impurity that was there during growth may be bonded otherwise. Our plane-wave PAW DFT code relaxed each charge at fixed volume and spin, first in r²SCAN (500 eV) from distorted starts and from the neighbouring charges' structures, and then in HSE06 (450 eV) from the best of those, at Γ. Spin–orbit coupling and zero-point motion are left out. Charged cells have Kumagai and Oba's correction, and vertical levels that of Gake et al., both in our own code, with the film's dielectric constants from perturbation theory in r²SCAN, at Γ in one to three of its cells.", "known_error": "In our tests, mostly on vacancies, H and main-group guests in oxides and nitrides, a site's thermodynamic level in HSE06 moved by 0.05 eV in VASP at the same structures (root mean square), by 0.2 in a cell four times as large, and by 0.2 with 60% more starts, which moved a mean of six sites by 0.1. Most hardly moved, and a few by 1 eV or more. Those starts moved HSE06's vertical levels by 0.4 eV, and formation energies in both HSE06 and r²SCAN by 0.2, apart from two sites in Si₃N₄. Where we compared them, HSE06's gaps of such cells lay from about 1.5 eV under measured ones (SiO₂ and AlN) to about 1 over (Nb₂O₅), so whether a level near an edge is in a real film's gap isn't settled.", "check_against_measurements": "In HSE06, eleven vertical levels in amorphous oxides were 0.9 eV from measured absorption, photoemission and detrapping energies (root mean square), which misses our bar of 0.6, though an absorption also has the attraction that these leave out. The error in a change was 1.2 eV, against 2.1 for predicting none. HSE06's thermodynamic levels in two silicate glasses failed against redox potentials in melts: under 80% of pairs were in order, and changes were worse than predicting none. A melt compensates each charge and these cells don't, and the errors follow the defect's charge, by about 1 eV for each unit.", "definitions": "A level is the Fermi level at which two relaxed charges are equal in energy, whatever barrier lies between them. A vertical level keeps the atoms of its first charge, and has no attraction between electron and hole. Each method's edges are its own highest filled and lowest empty levels of the same cell with nothing added. They can be tail states, and they and the film's own traps can lie on the miscoordinated atoms that a fast quench leaves. U is the level at which a charge gains an electron less that at which it loses one. It is given only at sites where every carrier is on or beside the defect, and the spin on the Al changes in both steps with no bond between anions made or broken, so its mean needn't be the difference of the mean levels. A carrier counts as spread if under about half of it lies in a sphere of 15 atoms' volume. So small a cell can't hold a shallow, hydrogen-like state. A state with no unpaired electron is spin-restricted. Each method has its own state of each charge, which is the lowest that it found, except that one with a spread carrier has to be 0.7 eV lower to count, and one with a carrier trapped elsewhere 0.5 eV. Charges that weren't tried can be lower, as the film itself can trap further carriers. A bond is any contact within 0.45 Å of the covalent radii's sum that no third atom bridges at over 80°. Formation energies have the Fermi level at the method's own valence edge, and exchange atoms with fcc Al and trigonal Te. They leave out what the glass itself gained, where undoing the defect shows a gain. If the Al held all the change, its formal valence would be the charge plus 4. An atom's spin or share is that in its Voronoi cell.", "charges_tried": ["0", "−1"], "site": "6 of 6", "place_angstrom": [7.69, 6.2, 12.4], "bonds_of_the_Te_that_was_there_in_r2scan": "O at 1.89, O at 1.94, O at 1.94, O at 2.25 Å", "the_host_cells_atoms_by_number_of_bonds_in_r2scan": {"O": {"1": 6, "2": 59, "3": 3}, "Te": {"3": 7, "4": 23, "5": 4}}, "structure_before_relaxing_made_from_the_r2scan_host": {"lattice_angstrom": [[11.893, 0.335, 0.009], [0.335, 11.0, 0.235], [0.012, 0.231, 12.333]], "positions_angstrom": {"O1": [7.55, 8.55, 1.08], "O2": [6.77, 0.76, 7.57], "O3": [0.49, 6.57, 5.17], "O4": [11.77, 10.83, 11.58], "O5": [7.14, 11.31, 1.65], "O6": [11.79, 1.25, 8.59], "O7": [9.92, 4.62, 5.18], "O8": [5.36, 3.52, 10.26], "O9": [9.12, 1.61, 8.93], "O10": [6.45, 7.18, 3.12], "O11": [2.31, 1.28, 10.06], "O12": [8.0, 2.45, 2.32], "O13": [5.99, 5.73, 5.47], "O14": [1.18, 7.8, 7.3], "O15": [2.62, 2.95, 5.1], "O16": [5.87, 5.89, 0.74], "O17": [2.37, 4.57, 7.22], "O18": [4.67, 8.47, 11.64], "O19": [0.33, 5.23, 8.66], "O20": [9.49, 1.94, 4.45], "O21": [5.15, 10.5, 9.87], "O22": [4.75, 3.03, 7.01], "O23": [12.02, 5.08, 3.08], "O24": [9.6, 10.71, 3.03], "O25": [7.17, 8.66, 9.95], "O26": [8.67, 8.79, 7.75], "O27": [10.53, 3.58, 7.85], "O28": [7.69, 4.19, 4.2], "O29": [2.49, 6.7, 11.8], "O30": [4.27, 6.38, 3.49], "O31": [3.87, 4.59, 1.78], "O32": [3.88, 9.08, 4.12], "O33": [2.95, 2.08, 1.41], "O34": [7.34, 9.42, 3.81], "O35": [8.97, 10.5, 5.77], "O36": [11.97, 7.04, 1.03], "O37": [1.68, 7.37, 3.15], "O38": [3.4, 7.02, 5.8], "O39": [10.39, 8.61, 10.47], "O40": [5.71, 2.93, 1.18], "O41": [11.02, 10.19, 7.47], "O42": [11.5, 9.58, 4.54], "O43": [5.98, 11.1, 5.32], "O44": [7.02, 6.63, 7.92], "O45": [2.05, 9.34, 12.25], "O46": [8.48, 6.97, 4.86], "O47": [4.93, 9.66, 1.68], "O48": [6.75, 1.27, 10.22], "O49": [10.68, 5.1, 12.23], "O50": [0.17, 1.71, 5.9], "O51": [1.97, 10.31, 7.0], "O52": [6.76, 5.85, 10.38], "O53": [2.38, 4.11, 10.01], "O54": [2.14, 0.41, 4.41], "O55": [8.4, 6.03, 1.86], "O56": [5.5, 9.28, 7.5], "O57": [9.94, 6.26, 7.27], "O58": [1.45, 4.14, 0.64], "O59": [4.45, 5.66, 8.64], "O60": [4.56, 1.49, 11.74], "O61": [11.83, 10.4, 1.81], "O62": [11.96, 3.03, 10.88], "O63": [12.06, 2.37, 2.12], "O64": [8.02, 4.12, -0.04], "O65": [9.77, 2.14, 0.13], "O66": [2.4, 10.34, 2.27], "O67": [8.94, 10.88, 11.44], "O68": [3.01, 8.86, 9.11], "Te69": [5.48, 11.16, 7.09], "Te70": [3.32, 7.79, 0.53], "Te71": [5.19, 7.44, 4.88], "Te72": [11.39, 11.17, 3.56], "Te73": [8.03, 11.14, 4.19], "Te74": [7.47, 2.13, 0.58], "Te75": [11.85, 6.94, 3.16], "Te76": [4.01, 3.16, 0.29], "Te77": [0.59, 5.75, 12.0], "Te78": [1.16, 2.48, 9.3], "Te79": [8.04, 5.36, 5.77], "Te80": [1.28, 10.76, 0.58], "Te81": [9.39, 3.54, 3.5], "Te82": [11.35, 5.13, 6.92], "Te83": [6.1, 4.81, 8.95], "Te84": [4.83, 1.62, 9.88], "Te85": [1.46, 3.27, 2.43], "Te86": [3.81, 4.18, 5.95], "Te87": [10.31, 9.65, 11.97], "Te88": [1.27, 9.33, 8.45], "Te89": [10.04, 9.01, 6.4], "Te90": [10.11, 3.62, 11.16], "Te91": [8.23, 7.83, 2.92], "Te92": [1.81, 8.01, 5.26], "Te93": [4.98, 8.68, 9.41], "Te94": [2.32, 5.6, 8.85], "Te95": [10.45, 1.68, 7.33], "Te96": [3.95, 10.72, 3.24], "Te97": [8.3, 7.42, 9.07], "Te98": [8.28, 11.15, 9.47], "Te99": [6.38, 9.96, 0.51], "Te100": [1.98, 1.24, 6.09], "Te101": [5.51, 5.2, 2.56], "Al102": [7.69, 6.2, 12.4]}}, "gap_in_hse06_ev": 3.91, "gap_in_r2scan_ev": 3.09, "levels": [{"charges": "0/−1", "above_valence_edge_in_hse06_ev": 0.28, "below_conduction_edge_in_hse06_ev": 3.63, "above_valence_edge_in_r2scan_ev": -0.18, "notes_on_hse06": ["Here the spin changes on the atoms beside the Al, and hardly on the Al itself."]}], "vertical_levels": [{"from_charge": "0", "to_charge": "−1", "above_valence_edge_in_hse06_ev": 2.65, "below_conduction_edge_in_hse06_ev": 1.26}], "states_in_hse06": [{"charge": "0", "unpaired_electrons": 1, "carriers": "on or beside the defect", "lowest_of_the_charges_tried_at_fermi_levels": "below 0.28 eV", "formation_energy_in_r2scan_ev": -3.65, "bonds_of_the_added_Al": "O at 1.73, O at 1.75, O at 1.76, O at 1.79 Å", "atoms_with_most_spin": [{"atom": "O55", "spin": 0.91, "from_the_added_atom_angstrom": 1.8, "bonds": "Al at 1.79 Å"}], "other_minima": [{"uncorrected_energy_over_this_in_hse06_ev": -0.37, "unpaired_electrons": 1, "carriers": "some trapped elsewhere in the film"}, {"uncorrected_energy_over_this_in_hse06_ev": -0.17, "unpaired_electrons": 1, "carriers": "some trapped elsewhere in the film"}], "unpaired_electrons_tried_in_either_method": [1], "starts": {"HSE06": 4, "r²SCAN": 11}, "largest_force_ev_per_angstrom": 0.038, "relaxed_positions_of_atoms_that_moved_over_0.15_angstrom": {"O1": [7.47, 8.69, 1.14], "O4": [11.71, 10.69, 11.53], "O5": [6.94, 11.28, 1.98], "O8": [5.23, 3.63, 10.26], "O10": [6.64, 6.93, 3.0], "O14": [1.44, 7.8, 7.39], "O16": [5.57, 5.73, 0.8], "O21": [5.45, 10.55, 9.87], "O22": [4.73, 3.07, 7.17], "O23": [12.19, 5.0, 3.23], "O28": [7.8, 4.31, 4.11], "O31": [3.74, 4.27, 2.02], "O32": [3.73, 9.15, 4.19], "O33": [2.88, 1.9, 1.36], "O34": [7.46, 9.27, 3.84], "O36": [12.04, 6.94, 1.18], "O39": [10.19, 8.72, 10.28], "O42": [11.46, 9.45, 4.43], "O46": [8.65, 6.98, 4.78], "O47": [4.76, 9.64, 1.7], "O48": [6.79, 1.55, 10.1], "O49": [10.7, 5.03, 12.39], "O52": [6.62, 5.92, 10.47], "O54": [2.07, 0.58, 4.38], "O55": [8.33, 6.58, 0.45], "O61": [11.72, 10.32, 1.73], "O63": [11.93, 2.31, 2.08], "O64": [7.88, 4.03, -0.08], "O65": [9.64, 2.16, 0.02], "O66": [2.2, 10.35, 2.32], "O68": [3.15, 9.23, 9.12], "Te72": [11.36, 11.04, 3.49], "Te75": [11.91, 6.84, 3.3], "Te77": [0.62, 5.68, 12.14], "Te79": [8.18, 5.42, 5.7], "Te85": [1.42, 3.08, 2.47], "Te86": [3.82, 4.23, 6.11], "Te87": [10.17, 9.62, 11.86], "Te96": [3.79, 10.73, 3.24], "Te99": [6.28, 10.1, 0.69], "Te101": [5.41, 5.0, 2.54], "Al102": [7.02, 5.78, 12.15]}}, {"charge": "−1", "unpaired_electrons": 0, "lowest_of_the_charges_tried_at_fermi_levels": "above 0.28 eV", "formation_energy_in_r2scan_ev": -3.83, "correction_included_in_hse06_ev": 0.23, "bonds_of_the_added_Al": "O at 1.75, O at 1.76, O at 1.77, O at 1.77 Å", "other_minima": [{"uncorrected_energy_over_this_in_hse06_ev": 0.21, "unpaired_electrons": 0}], "unpaired_electrons_tried_in_either_method": [0], "starts": {"HSE06": 3, "r²SCAN": 9}, "largest_force_ev_per_angstrom": 0.037, "relaxed_positions_of_atoms_that_moved_over_0.15_angstrom": {"O1": [7.35, 8.68, 0.96], "O5": [6.88, 11.26, 1.93], "O7": [9.96, 4.45, 5.35], "O8": [5.28, 3.65, 10.35], "O10": [6.53, 6.93, 3.02], "O14": [1.36, 7.81, 7.36], "O15": [2.69, 3.04, 5.22], "O16": [5.52, 5.65, 0.82], "O21": [5.34, 10.6, 9.81], "O22": [4.79, 3.12, 7.15], "O23": [12.16, 5.02, 3.21], "O24": [9.5, 10.67, 2.88], "O31": [3.76, 4.21, 2.1], "O32": [3.71, 9.13, 4.14], "O33": [2.85, 1.92, 1.36], "O34": [7.33, 9.21, 3.68], "O35": [8.89, 10.36, 5.62], "O39": [10.2, 8.72, 10.33], "O41": [11.02, 10.25, 7.33], "O42": [11.37, 9.51, 4.45], "O44": [7.02, 6.67, 8.15], "O46": [8.66, 6.84, 4.77], "O47": [4.68, 9.67, 1.63], "O48": [6.78, 1.54, 10.08], "O52": [6.72, 6.01, 10.62], "O54": [2.1, 0.59, 4.4], "O55": [8.21, 6.29, 1.07], "O59": [4.48, 5.78, 8.76], "O61": [11.71, 10.33, 1.71], "O63": [11.92, 2.33, 2.03], "O64": [7.86, 3.94, -0.19], "O65": [9.67, 2.14, 0.02], "O66": [2.17, 10.39, 2.34], "O68": [3.1, 9.08, 9.13], "Te72": [11.26, 11.09, 3.47], "Te73": [7.88, 10.94, 4.02], "Te79": [8.2, 5.38, 5.77], "Te83": [6.15, 5.02, 9.09], "Te84": [4.84, 1.82, 9.89], "Te85": [1.4, 3.09, 2.46], "Te86": [3.86, 4.25, 6.09], "Te87": [10.18, 9.68, 11.88], "Te91": [8.14, 7.67, 2.42], "Te96": [3.78, 10.74, 3.24], "Te97": [8.4, 7.53, 9.17], "Te99": [6.19, 10.13, 0.61], "Te101": [5.42, 5.02, 2.59], "Al102": [7.09, 5.75, 12.32]}}]}